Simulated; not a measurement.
{"formula": "BiSbO3", "space_group": "C2/c", "property": "effective masses", "method": {"name": "r²SCAN without spin–orbit coupling or phonons, as the bare bands' conductivity masses, averaged over each edge's carriers at 300 K", "program": "The DFT code and BoltzTraP2 26.3.1", "known_error": "Without spin–orbit coupling, masses in compounds of Tl, Pb, Bi, Po or At can be far off, and in our tests on two lead chalcogenides were about four times the measured ones or more."}, "notes": ["A carrier's mass is the harmonic mean over directions.", "The distance to the next band is the least at one k-point, among the states within 0.1 eV of the edge.", "Spin–orbit coupling on its heavy atoms can change the masses markedly.", "Coordinates of k are in the reciprocal axes of the conventional cell.", "The remaining notes are on the crystal's structure and ground state.", "With spin–orbit coupling a gap in r²SCAN is usually too narrow, so it needn't be nearer the real one than the gap without."], "values": {"electron_mass_mₑ": 1.1, "electron_masses_by_direction_mₑ": {"at 12° from [10−1]": 0.61, "along b": 1.7, "at 11° from [101]": 1.9}, "electron_density_of_states_mass_mₑ": 1.1, "effective_density_of_conduction_states_at_300_K_per_cm3": 3.1e+19, "conduction_bottom_at": "zone-boundary point k = (1, 0, 0)", "distance_to_the_next_conduction_band_eV": 0.33, "hole_mass_mₑ": 1.3, "hole_masses_by_direction_mₑ": {"along b": 0.94, "along [101]": 1.1, "at 2° from [10−1]": 4.2}, "hole_density_of_states_mass_mₑ": 1.5, "effective_density_of_valence_states_at_300_K_per_cm3": 4.5e+19, "valence_top_at": "zone-boundary point k = (1, 0, 0)", "distance_to_the_next_valence_band_eV": 0.28}, "structure": {"cell": {"a": 10.721, "b": 6.058, "c": 10.968, "beta": 104.96}, "sites": [["Bi", "4c", 0.25, 0.25, 0], ["Bi", "4e", 0, 0.238, 0.25], ["Sb", "8f", 0.1314, 0.3323, 0.6403], ["O", "8f", 0.0757, 0.3583, 0.086], ["O", "8f", 0.1399, 0.4459, 0.8135], ["O", "8f", 0.1969, 0.075, 0.3754]], "relaxed_in": "r²SCAN", "starting_structure": "a calculated one from the Alexandria database"}, "ground_state": {"method": "r²SCAN", "program": "dft", "energy_above_hull_meV_per_atom": 114, "magnetic_order": "none"}, "notes_on_the_results": {"notes": ["The remaining notes are on the crystal's structure and ground state.", "Another structure of this formula, one built by analogy with a form of SbAsO₃, in space group P2_1/c, lies 47 meV per atom below the crystal.", "Without spin–orbit coupling, a wide gap in r²SCAN of an oxide of Bi is typically within about 10% of the measured edge of absorption."]}, "run_times": {"this_property": ["r²SCAN single point with band energies, 6 runs (20 atoms, 30 k-points): from 9 s (bands at 50 k-points) to 28 s (bands at 279 k-points) on 16 vCPUs, summing to 1.8 min.", "BoltzTraP2, band interpolation and Boltzmann transport (20 atoms, 4 bands, 616 irreducible k-points): 26 s on 4 vCPUs (AMD EPYC).", "Together these used 30 vCPU-minutes."]}}